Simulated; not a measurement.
{"film": "amorphous In–Ga–Zn oxide (In:Ga:Zn = 2:1:3)", "defect": "one added H", "method": "Plane-wave PAW DFT in VASP 6.6.1, with the potentials In_d, Ga_d_GW, Zn, O and H, at 450 eV, in a periodic amorphous cell of about 72 metal atoms, made self-consistent at the one k-point (¼, ¼, ¼). Each run begins with a rough one in PBEsol, which in a charged cell gives a BRMIX warning, as it starts from neutral atoms. Every run is a single point at a structure that r²SCAN relaxed in our DFT code, in a cell that a learned potential had quenched. A defect's structure is a minimum from a search about one site. It needn't be the lowest there, nor its charge the stable one. The cell has one defect for about 100 O, and a uniform background cancels any charge. Its O are matched to the perfect film's by the least movement, which also names any vacant site, and a distance from the defect is from the nearest of that site and its H. r²SCAN and LAK are meta-GGAs, and HSE06 is a screened hybrid. A shift is a core electron's binding energy, as XPS sees it, less its element's mean in the perfect cell. An initial-state shift has no hole, and is that of the depth of r²SCAN's 1s level, for the metals too. A shift with the hole comes from the cost in total energy of taking an electron from one atom's O 1s, In 3d, Ga 2p or Zn 2p shell and out of the cell, while the valence electrons relax, without spin, and the atoms and the other core electrons are held. That cost less the 1s level's depth is set against its mean over eight O, or two atoms of that metal, drawn at random from the perfect cell, and the difference is added to the initial-state shift. A defect's cell is aligned with the perfect one on the levels of the half of the atoms that lie furthest from the defect. The atoms described are any hydroxyl's O, the nearest metal to any H on metal and, where electrons are trapped, the nearby metal or pair of metals whose spheres gain most s electrons in r²SCAN. Beside an H, those must also match the metals that hold the electrons in our DFT code. If that leaves no O or no metal, the most changed one is added, which is that within 4 Å whose 1s level the defect moves most, up or down. In, Ga and Zn count as bonded to O within 2.65, 2.35 and 2.5 Å, and to H within 2.45, 2.2 and 2.25, and H to O within 1.3.", "film's_making": "The film is modelled by 7 cubic, periodic and stoichiometric cells of 162 atoms, with no surface and no hydrogen of their own. A learned potential cooled each from a melt, at 10 K/ps from 1,900 to 700 K, at no pressure. 3 more of this film's cells were dropped for beginning to crystallise. r²SCAN relaxed the cells to zero pressure, though a cube keeps a shear stress of about 1 GPa, and aged them: it put a vacancy (neutral, and +2) or a proton at each O, or a hydride beside each metal atom, relaxed, undid that and relaxed again, and kept any form that was over 0.04 eV lower with no O–O or metal–metal bond. A wider search can still find lower ones. A sputtered or ALD film isn't made so, and its structure may differ.", "known_errors": "An initial-state shift can have the wrong sign beside a defect: in our first 450 or so defects, r²SCAN's hole added 0.4 to 1.0 eV at a hydroxyl, and took 0.3 to 1.0 eV from a metal with trapped electrons, 0.2 ± 0.1 from a hydride's metal and 0.1 ± 0.2 from an O beside a vacancy. Beside a charged defect that was alone, with no free carriers, the shifts would be roughly 0.2 eV higher for each positive charge and lower for each negative one, which can be 100% of them, and that isn't added. The few drawn atoms leave the zero of the shifts with a hole unsure by about 0.04 eV, or 8% of a shift of 0.5 eV. In five defects' cells, a cutoff of 600 eV or four k-points moved r²SCAN's shifts by at most 0.01 eV, or 2% of their mean size. Between gases, such shifts were within about 5% of those of PySCF with all electrons, though each metal had only two or three gases. No larger cell was tried, and no second code has repeated a film.", "lab_check": "Against hydroxyls' measured O 1s shifts in eight crystalline hydroxides and oxyhydroxides, r²SCAN's were 14% (0.16 eV) off on average, mostly too small, which passes our bar of 25%. LAK's and HSE06's were 12% off. In amorphous InGaZnO₄, ZnGa₂O₄ and ZnAl₂O₄, seven separations of O 1s from a metal's line, less the same in that metal's own oxide, were 92% (0.23 eV) off in r²SCAN, which misses that bar, though the sources themselves scatter by 0.1 to 0.3 eV. The shifts of metal–metal bonds in GaSe and InSe had the right sign and were 33% too small, but are too few for a test. No shift at a vacancy or a hydride was checked.", "series": "XPS shifts: added H atoms in amorphous In–Ga–Zn oxide (In:Ga:Zn = 2:1:3)", "cell": {"name": "cell 6, site 136", "atoms_with_no_defect": "In24 Ga12 Zn36 O90", "side_Å": 12.56, "film's_density_g/cm³": 6.06}, "charge": "−1", "hydrogen_is": "H on metal", "atoms_within_4_Å_of_the_defect_or_described_below,_by_their_numbers_in_this_cell,_xyz_in_Å": "H 162: 0.00 0.00 0.00; Zn 45: -0.91 0.69 -1.22; Ga 30: 1.14 -1.27 0.61; O 144: 2.23 0.33 0.74; O 96: 1.08 -2.01 -1.09; O 77: -0.30 -2.05 1.46; O 122: -2.47 0.72 -0.01; In 9: -2.09 -0.95 1.32; O 90: -0.75 -0.80 -2.59; O 99: -0.04 2.36 1.76; Ga 33: 1.71 1.93 1.49; Zn 48: 1.30 -0.56 -2.63; O 156: -0.68 2.61 -1.40; In 1: -0.90 -2.75 -1.66; O 126: -2.63 -1.96 -0.77; O 136: 2.11 1.26 -2.35; O 124: 0.68 0.32 3.44; Zn 51: -0.40 3.61 0.29; O 101: 2.58 -2.21 1.42; Zn 49: -2.75 2.37 0.91; O 91: -2.09 0.24 3.13; Ga 26: -0.85 1.61 3.33; O 155: 2.45 2.92 0.07; Zn 64: 0.97 2.88 -2.35; Zn 68: -3.69 -0.39 -1.34; In 14: 3.65 1.34 -0.84", "about_this_form": ["This form came from a search for H on metal, which usually isn't the lowest at this charge: in r²SCAN a hydroxyl beside a metal–metal bond is often lower."], "atoms": [{"line": "O 1s of atom 101", "is": "the most changed O within 4 Å", "neighbours_(and_how_many_O_each_metal_has)": "Ga at 1.90 Å (4 O), Zn at 1.91 Å (4 O), In at 2.08 Å (5 O)", "from_the_defect_Å": 3.68, "in_the_perfect_film": "Ga at 1.84 Å (4 O), Zn at 1.94 Å (4 O), In at 2.09 Å (5 O)", "moved_from_there_Å": 0.19, "initial-state_shift_in_r²SCAN_eV": -0.41, "of_which_the_change_from_the_perfect_film_eV": -0.33, "shift_with_the_hole_eV": {"r²SCAN": -0.27, "LAK": -0.25, "HSE06": -0.29}}, {"line": "Zn 2p of atom 45", "is": "the nearest metal to an H on metal", "neighbours": "O at 1.94, 1.97 and 2.03 Å; H at 1.67 Å; nearest metal Zn at 2.91 Å", "from_the_defect_Å": 1.67, "in_the_perfect_film": "O at 1.92, 1.98, 2.04 and 2.32 Å; nearest metal Zn at 2.83 Å", "moved_from_there_Å": 0.85, "initial-state_shift_in_r²SCAN_eV": 0.34, "of_which_the_change_from_the_perfect_film_eV": -0.13, "shift_with_the_hole_eV": {"r²SCAN": -0.03, "LAK": -0.08, "HSE06": -0.04}}], "other_atoms_within_4_Å": {"columns": "the atom (and its neighbours), its distance from the defect in Å, its initial-state shift in r²SCAN, and the change in that from the perfect film, in eV", "rows": ["Ga 30 (4 O and 1 H, was 4 O) 1.81 -0.34 -0.20", "O 144 (In2Ga2) 2.37 0.37 -0.28", "O 96 (InGaZn2) 2.53 -0.09 -0.20", "O 77 (InGa2) 2.53 -0.26 -0.32", "O 122 (InZn3) 2.57 -0.23 -0.13", "In 9 (6 O) 2.65 -0.27 -0.04", "O 90 (In2Zn2) 2.81 0.03 -0.13", "O 99 (Ga2Zn) 2.94 0.32 -0.02", "Ga 33 (4 O) 2.98 0.06 -0.06", "Zn 48 (5 O) 2.98 -0.23 0.00", "O 156 (Zn4) 3.04 -0.06 0.10", "In 1 (5 O) 3.34 0.10 -0.01", "O 126 (In3Zn) 3.37 -0.29 0.02", "O 136 (InZn3) 3.40 0.00 -0.06", "O 124 (Ga2Zn) 3.52 -0.09 -0.01", "Zn 51 (4 O) 3.65 0.14 0.00", "Zn 49 (4 O) 3.74 0.28 -0.16", "O 91 (In2Ga) 3.77 -0.47 -0.04", "Ga 26 (5 O) 3.79 -0.23 -0.01", "O 155 (InGa2) 3.81 0.17 -0.10", "Zn 64 (4 O) 3.84 -0.40 0.02", "Zn 68 (4 O) 3.95 -0.20 -0.14", "In 14 (6 O) 3.97 -0.03 -0.11"]}, "initial-state_shifts_in_r²SCAN_of_the_cell's_90_O": {"mean_change_from_the_perfect_film_of_the_13_within_4_Å_eV": -0.12, "greatest_eV": {"here": 0.98, "at_the_same_sites_in_the_perfect_film": 0.96}, "number_over_+0.8_eV": {"here": 1, "at_the_same_sites_in_the_perfect_film": 1}}, "rough_addition_to_the_shifts_beside_the_defect_if_it_were_alone,_with_no_background_or_free_carriers,_as_a_point_charge_in_the_film's_calculated_static_permittivity_eV": -0.18, "mean_seconds_for_one_hole_on_16_vCPUs,_with_the_last_two_starting_from_r²SCAN's_orbitals": {"the start in PBEsol": 220, "r²SCAN": 393, "LAK": 478, "HSE06": 2614}, "run_times": ["r²SCAN ground state, with core levels and field gradients, in VASP, 2 runs (162 to 163 atoms): 612 to 807 s each on 16 vCPUs (AMD EPYC, Intel Xeon).", "single points with a core hole in r²SCAN, then LAK, then HSE06, in VASP, 2 runs (163 atoms): 3,679 to 3,734 s each on 16 vCPUs (AMD EPYC).", "LAK ground state, with core levels and field gradients, in VASP (163 atoms): 837 s on 16 vCPUs (AMD EPYC).", "HSE06 ground state, with core levels and field gradients, in VASP (163 atoms): 2,382 s on 16 vCPUs (AMD EPYC)."]}